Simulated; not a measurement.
{"series": "3 layers of InSe, stacked as AbbA CaaC AbbA", "what_changes": "the density of added electrons", "about": "These values are gathered from the members' own records, and the series may have further members that aren't given here. A pair of members is compared in the methods that have both. The methods disagree on it if two put it in opposite orders, each by more than any stated margin, and it's otherwise too close to tell if one is within that margin. Signs are counted likewise. A percentage is null where the mean size is within the margin. Agreement between methods doesn't show that they're right.", "quantities": [{"quantity": "the potential's step in the stack, in mV", "methods_and_checks": ["Plane-wave PAW DFT in VASP, for free-standing layers with static nuclei, each in its method's own structure. Each layer's type of structure is assumed, and it may never have been made in that form. A stacking's letters are its planes' sites from the bottom, with capitals for the anions and a space between layers. A step is the electrostatic potential in the vacuum above less that below. With carriers, r²SCAN+rVV10's steps are 38% off those measured in bilayers over one gate, and mostly too high. The atoms are held."], "members": [{"member": "−3×10¹³ electrons/cm²", "r²SCAN+rVV10": 0.0, "rev-vdW-DF2": 0.0, "rev-vdW-DF2 with spin–orbit coupling": 0.0, "LDA": 0.0}, {"member": "−1×10¹³ electrons/cm²", "r²SCAN+rVV10": 0.0, "rev-vdW-DF2": 0.0, "rev-vdW-DF2 with spin–orbit coupling": 0.0, "LDA": 0.0}, {"member": "−0.3×10¹³ electrons/cm²", "r²SCAN+rVV10": 0.0, "rev-vdW-DF2": 0.0, "rev-vdW-DF2 with spin–orbit coupling": 0.0, "LDA": 0.0}, {"member": "0×10¹³ electrons/cm²", "r²SCAN+rVV10": 0.0, "rev-vdW-DF2": 0.0, "rev-vdW-DF2 with spin–orbit coupling": 0.0, "LDA": 0.0}, {"member": "+0.3×10¹³ electrons/cm²", "r²SCAN+rVV10": 0.1, "rev-vdW-DF2": 0.0, "rev-vdW-DF2 with spin–orbit coupling": 0.0, "LDA": 0.0}, {"member": "+1×10¹³ electrons/cm²", "r²SCAN+rVV10": 0.0, "rev-vdW-DF2": 0.0, "rev-vdW-DF2 with spin–orbit coupling": 0.0, "LDA": 0.0}, {"member": "+3×10¹³ electrons/cm²", "r²SCAN+rVV10": 0.0, "rev-vdW-DF2": 0.1, "rev-vdW-DF2 with spin–orbit coupling": 0.0, "LDA": 0.0}], "agreement": {"margin": 0.5, "all methods": {"on_each_member's_sign": {"agree": 0, "disagree": 0, "too_close_to_tell": 7}, "on_each_pair's_order": {"agree": 0, "disagree": 0, "too_close_to_tell": 21}}, "rev-vdW-DF2 against r²SCAN+rVV10": {"on_each_member's_sign": {"agree": 0, "disagree": 0, "too_close_to_tell": 7}, "on_each_pair's_order": {"agree": 0, "disagree": 0, "too_close_to_tell": 21}, "mean_difference": 0.0, "mean_absolute_difference_as_percent_of_the_mean_size": null, "mean_absolute_difference_in_changes_between_members_as_percent_of_their_mean_size": null}, "rev-vdW-DF2 with spin–orbit coupling against r²SCAN+rVV10": {"on_each_member's_sign": {"agree": 0, "disagree": 0, "too_close_to_tell": 7}, "on_each_pair's_order": {"agree": 0, "disagree": 0, "too_close_to_tell": 21}, "mean_difference": -0.0143, "mean_absolute_difference_as_percent_of_the_mean_size": null, "mean_absolute_difference_in_changes_between_members_as_percent_of_their_mean_size": null}, "LDA against r²SCAN+rVV10": {"on_each_member's_sign": {"agree": 0, "disagree": 0, "too_close_to_tell": 7}, "on_each_pair's_order": {"agree": 0, "disagree": 0, "too_close_to_tell": 21}, "mean_difference": -0.0143, "mean_absolute_difference_as_percent_of_the_mean_size": null, "mean_absolute_difference_in_changes_between_members_as_percent_of_their_mean_size": null}}}]}